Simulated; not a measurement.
{"formula": "CuGaS2", "space_group": "I-42d", "property": "point defect", "of": {"defect": "Mg on Cu's site"}, "method": {"name": "r²SCAN supercell at one k-point, searched from several starting structures in PBEsol, corrected for its size, and set against HSE06's band edges", "program": "VASP 6.6.1, with our DFT code for the band edges and the permittivity, and pydefect 0.10.1 for the correction", "known_error": "Twenty donors' levels were 0.15 eV from measured ones on average, but the seven deeper than 0.1 eV were 0.4 off and the worst 1.4; formation energies were 0.5 eV off for Schottky and Frenkel pairs, nearly all in halides, and a like calculation of neutral oxygen vacancies was 0.8 eV off."}, "notes": ["Charges from +1 to −1 were calculated, in a supercell of 48 atoms whose images lie 9.9 Å apart. There, at one mean-value k-point, away from Γ, VASP relaxed nine defect structures with PBEsol, and then, with r²SCAN, the best at each charge that the defect held. A relaxation stops, often at its first step in the second functional, once it is predicted to gain under 4 meV more in the first or 8 meV in the second, and that gain is counted. One that runs out of steps may have up to 50 meV left. The size correction (after Kumagai and Oba) uses a static permittivity of 9.5 to 10.2 by axis.", "A DX centre isn't ruled out, since the search has missed that deep state of charge −1 in other such donors. Only the nearest neighbours are listed, so longer bonds may be left out.", "The remaining notes are on the crystal's structure and ground state.", "r²SCAN puts Cu's and Ag's filled d levels too high, so such a compound's gap is typically 0.6 to 1.1 eV too narrow, and can close."], "values": {"host_band_gap_eV": 2.15, "stable_charges": [1, 0], "further_charges_may_be_stable": true, "transition_levels": [{"charges": "+1/0", "above_valence_band_eV": 2.12, "below_conduction_band_eV": 0.03, "kind": "shallow donor"}], "formation_energy_with_fermi_level_at_valence_band_top_eV": {"+1": -0.51, "0": 1.61, "-1": 4.17}, "formation_energy_with_fermi_level_in_mid_gap_eV": 0.56, "growth_for_these_energies": {"favours_the_defect": "most", "chemical_potentials_from_elements_at_0_K_eV": {"Mg": -2.1, "Cu": -0.04}, "in_equilibrium_with": ["solid GaS from the Materials Project", "solid MgS from the Materials Project"]}}, "structure": {"cell": {"a": 5.319, "c": 10.511}, "sites": [["Cu", "4a", 0, 0, 0], ["Ga", "4b", 0, 0, 0.5], ["S", "8d", 0.25, 0.25, 0.125]], "relaxed_in": "r²SCAN", "starting_structure": "a measured one from the Crystallography Open Database"}, "ground_state": {"method": "r²SCAN", "program": "our DFT code", "energy_above_hull_meV_per_atom": 0, "magnetic_order": "none"}, "notes_on_the_results": {"notes": ["Aligned by the mean electrostatic potential, HSE06's valence-band top lies 0.71 eV below r²SCAN's, and its conduction-band bottom 0.18 eV above r²SCAN's, whose gap is 1.25 eV with the supercell's settings. Unless it is said below, a deep level stays put while those edges move, so its depth changes by that edge's shift.", "The level (+1/0) is shallow: no deeper state of its electron was found by a search that began in PBEsol, and a hydrogen-like model with a calculated band mass of 0.19 free-electron masses binds it by roughly 0.027 eV. No negative state was found to be stable in the gap (though the crossing (+1/−1) lies only 0.20 eV inside the conduction band).", "At a charge of +1, it has 4 S at 2.40 Å, where Cu had 4 S at 2.29 Å.", "At a charge of −1 it or the atoms near it can rearrange, but the best such structure that was found misses being stable by 0.42 eV where it comes nearest: it has 4 S at 2.39 to 2.53 Å and 1 Ga at 2.71 Å, where Cu had 4 S at 2.29 Å, and lies 0.4 Å off the site, and one Ga atom has moved 0.9 Å towards the defect's site.", "With the Fermi level less than 0.51 eV above the valence-band top its energy is below zero, so it would form until it had pushed the Fermi level back."]}, "run_times": {"this_property": ["Our DFT code, r²SCAN single point (8 atoms, 75 k-points): 6 s on 4 vCPUs (AMD EPYC).", "Our DFT code, HSE06 single point (8 atoms, 5×5×5 k-mesh): 29 s on 16 vCPUs (AMD EPYC).", "Our DFT code, r²SCAN single point with band energies (8 atoms, 147 k-points, bands at 4 k-points): 5 s on 4 vCPUs (AMD EPYC).", "Our DFT code, r²SCAN DFPT Γ-point phonons, permittivity and Born charges with their ground state (8 atoms, 147 k-points, 147-point k-mesh for the density and further k-points of its own for the field's response): 31 s on 16 vCPUs (AMD EPYC).", "pydefect, finite-size charge corrections, 12 runs: 2 to 3 s each on 4 vCPUs (AMD EPYC), summing to 27 s.", "Its runs, timed or not, include those on the perfect crystal, and any on an element, but not those behind its hull of competing phases."]}}